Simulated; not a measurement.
{"material": "amorphous As₃₀Te₅₆Se₁₄", "nominal_atomic_percent": {"As": 30.0, "Se": 14.0, "Te": 56.0}, "how_its_cells_were_made": "A learned potential (a NEP) cooled 6 melts of about 100 atoms (starting temperature 1200 K) at 0.7 K/ps, under 0.3 GPa, and another, PET-MAD, annealed them. VASP, in r²SCAN+rVV10 without spin, then relaxed each glass's atoms and volume at 0 K. The melts were cooled under a load, which was chosen to bring six trial glasses near their measured densities. So fast a quench leaves more disorder than a real glass has, and the composition may really crystallise or unmix.", "cells": 6, "density": {"method": "The volume that VASP's r²SCAN+rVV10 gave after the learned potential's quench.", "known_error": "It was about 4% under the measured density in 32 chalcogenide glasses and films.", "g_per_cm3": 5.32}, "thermal_conductivity": {"method": "Calculated by the harmonic theory of Allen and Feldman, in r²SCAN+rVV10 without spin, by our plane-wave PAW DFT code. That relaxed each cell's atoms again at its volume, to 0.003 eV/Å, and found its force constants by perturbation theory, at 300 eV and Γ. They were interpolated to 4×4×4 wavevectors, with the long-ranged forces of the Born charges. Those forces are left out in cells 1, 2, 5 and 6, where the filled and empty levels at that k-point, which may be a defect's, lie within 0.5 eV, and the levels there are smeared by 0.05 eV. A mode's diffusivity sums its couplings to the others by the heat flux, and we gave that sum's delta function a Gaussian's standard deviation of 0.29 to 0.3 meV, which is four spacings of the lower half of the modes. The modes have Bose–Einstein statistics, and the structure is frozen at every temperature. Anharmonicity, the long free paths of sound waves, any electrons' heat and a film's interfaces are left out.", "known_error": "It usually reads low, and it failed its check on changes. For about 35 chalcogenide glasses and films at room temperature, it gave a median of about 0.75 of the measured value, and 0.6 to 1.15 for eight in ten. Most bulk selenides read about 0.7, as did Ge₂Sb₂Te₅, the best-measured film, while one laboratory's films and two Te-rich glasses mostly read high. It followed the changes among bulk Ge–Ga–Se glasses, but among like tellurides it did worse than assuming none. Other temperatures are unchecked, and many such glasses soften or crystallise below 600 K.", "numerical_tests": "In tests on about ten chalcogenide cells, another k-point moved the value at 300 K by up to 4%, and the recommended 500 eV by about 1% at most. Leaving out the Born charges' forces lowered it by 2 to 6%. VASP's force constants, with our own sum, gave 7% more in one cell. Twice the atoms moved GeSe₂'s by −1 ± 3%.", "cautions": ["Some of these results are doubtful; see the notes after them."], "at_300_k_w_per_m_k": 0.135, "its_standard_error_over_the_cells": 0.003, "by_cell_at_300_k_w_per_m_k": {"1": 0.126, "2": 0.148, "3": 0.128, "4": 0.137, "5": 0.14, "6": 0.13}, "thermal_diffusivity_at_300_k_mm2_per_s": 0.11, "by_temperature_w_per_m_k": {"100 K": 0.128, "150 K": 0.132, "200 K": 0.134, "250 K": 0.135, "300 K": 0.135, "400 K": 0.135, "500 K": 0.136, "600 K": 0.136}, "notes_on_the_results": {"cautions": ["In cells 2, 5 and 6, some interpolated modes away from Γ are imaginary, and are left out."]}}, "minimum_thermal_conductivity": {"method": "Cahill and Pohl's formula, for comparison, with the speeds of sound from Voigt's averages of VASP's r²SCAN+rVV10 elastic constants. For those a learned potential proposed how the ions follow a strain.", "known_error": "It reads high. For about 35 chalcogenides, the value at 300 K was a median 1.3 times the measured one, and 1.1 to 2.1 for eight in ten. Such cells' Young's moduli average about 14% under the measured ones, so the speeds are probably a little low.", "longitudinal_and_transverse_speeds_km_per_s": [2.17, 1.15], "at_300_k_w_per_m_k": 0.24, "at_high_temperature_w_per_m_k": 0.24}, "thermodynamics": {"method": "Our harmonic sums over the same r²SCAN+rVV10 modes of our DFT code, at constant volume.", "known_error": "They weren't checked against measurements. They leave out anharmonicity, expansion, the glass transition and the configurational entropy.", "heat_capacity_j_per_g_k": {"100 K": 0.187, "150 K": 0.211, "200 K": 0.222, "250 K": 0.227, "300 K": 0.23, "400 K": 0.233, "500 K": 0.235, "600 K": 0.236}, "vibrational_entropy_at_300_k_j_per_k_and_mole_of_atoms": 47.2, "zero_point_energy_mev_per_atom": 20.5}, "vibrations": {"method": "Our sums over the same harmonic r²SCAN+rVV10 modes and Allen–Feldman diffusivities of our DFT code, with the cells pooled. A participation ratio is 1 where all atoms share a mode's energy equally.", "known_error": "They weren't checked against measurements. In four cells of various glasses, VASP's wavenumbers agreed within about 5 cm⁻¹ (root mean square). So small a cell describes the lowest band poorly, and overstates a localised mode's participation ratio.", "columns": ["per cent of the modes", "their mean diffusivity in mm²/s", "per cent of the conductivity at 300 K", "their mean participation ratio at Γ", "per cent of the infrared intensity at Γ, by the Born charges of cells 3 and 4"], "by_wavenumber_per_cm": {"0 to 20": [3.7, 0.452, 15.8, 0.42, 1.3], "20 to 40": [12.0, 0.264, 29.6, 0.47, 5.2], "40 to 60": [14.6, 0.18, 24.5, 0.46, 6.9], "60 to 80": [14.0, 0.121, 15.6, 0.42, 8.6], "80 to 100": [10.6, 0.077, 7.5, 0.33, 10.1], "100 to 120": [6.7, 0.037, 2.3, 0.19, 13.1], "120 to 140": [4.6, 0.019, 0.8, 0.11, 7.5], "140 to 160": [4.9, 0.02, 0.9, 0.1, 10.1], "160 to 180": [6.2, 0.014, 0.8, 0.09, 11.1], "180 to 200": [8.2, 0.017, 1.2, 0.11, 9.1], "200 to 220": [5.6, 0.013, 0.6, 0.09, 8.5], "220 to 240": [4.3, 0.005, 0.2, 0.05, 3.9], "240 to 260": [3.3, 0.005, 0.1, 0.06, 3.3], "260 to 280": [1.0, 0.001, 0.0, 0.04, 1.3]}}, "run_times": ["r²SCAN+rVV10 relaxation, perturbation theory and Allen–Feldman sums in our DFT code, 4 runs (100 atoms): 2,928 to 3,619 s each on 16 vCPUs (AMD EPYC).", "r²SCAN+rVV10 relaxation, perturbation theory with a field and Allen–Feldman sums in our DFT code, 2 runs (100 atoms): 3,019 to 3,256 s each on 16 vCPUs (AMD EPYC)."]}